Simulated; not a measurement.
{"formula": "Ba4ZnPu3O12", "space_group": "P-1", "property": "relaxed structure and formation energy", "method": {"name": "r²SCAN+U (U = 1 eV on Pu)", "program": "dft", "known_error": "On 18 oxides and halides of Np and Pu in our tests, each left out of the fit of its elements' energies, it missed measured formation enthalpies by 0.04 eV per atom on average, but, partly against estimated enthalpies, it put some halides 0.05 to 0.27 too low."}, "notes": ["A learned potential took the relaxation's first steps, and DFT finished it. No distortion of lower symmetry was looked for, except any that an order of spins or orbitals brings, so the crystal may be unstable against one.", "The values with spin–orbit coupling rest on a further run, with no atom moved and the spins started along c. All the others leave it out.", "The hull is built from a list of measured and predicted phases of these elements, in the same method. Most of those were relaxed by a learned potential and then loosely by DFT, which in a few left the potential's cell as it was.", "The energies of the metals with a U, and of O₂, F₂ and Cl₂, each have a shift that is fitted to measured formation enthalpies.", "The density takes Pu's mass number as 244.", "A label such as Ba1 counts that element's sites, in the structure's order.", "The crystal's structure is within 0.1 Å of space group I4/m.", "The formation energy is relative to bcc Ba, hcp Zn, Pu's fitted energy and O₂'s fitted energy.", "Our list of phases has no other structure of this formula, so none was compared.", "The moments on plutonium are the spins alone, without the orbital moment, which opposes the spin and is usually as large or larger. The real moments on plutonium, and their order, may be quite different, or they may vanish.", "Plutonium has no stable isotope, so this crystal is radioactive.", "The formation energy isn't corrected for spin–orbit coupling.", "In our tests on NpO₂ and PuO₂, the gap in r²SCAN+U was 0.9 to 1.4 eV too narrow (against the measured gaps in McCleskey et al., J. Appl. Phys. 113, 013515, 2013).", "r²SCAN+U can choose the wrong magnetic order, or give one to a crystal that really has none.", "With a U, an order of the f orbitals can distort a crystal far more than it really does."], "caution": "Some of these results are doubtful; see the notes after them.", "structure": {"cell": {"a": 7.452, "b": 7.454, "c": 7.465, "alpha": 109.75, "beta": 109.38, "gamma": 109.21}, "sites": [["Ba", "1a", 0, 0, 0], ["Ba", "1e", 0.5, 0.5, 0], ["Ba", "1f", 0.5, 0, 0.5], ["Ba", "1g", 0, 0.5, 0.5], ["Zn", "1b", 0, 0, 0.5], ["Pu", "1c", 0, 0.5, 0], ["Pu", "1d", 0.5, 0, 0], ["Pu", "1h", 0.5, 0.5, 0.5], ["O", "2i", 0.0339, 0.2632, 0.7944], ["O", "2i", 0.2428, 0.2423, 0.4985], ["O", "2i", 0.2468, 0.5388, 0.2848], ["O", "2i", 0.2495, 0.7519, 0.0011], ["O", "2i", 0.2643, 0.965, 0.7289], ["O", "2i", 0.4576, 0.248, 0.2029]], "relaxed_in": "r²SCAN+U (U = 1 eV on Pu)", "before_relaxation": {"source": "a calculated one from the Alexandria database", "space_group": "Im-3m", "cell": {"a": 8.656}, "sites": [["Ba", "8c", 0.25, 0.25, 0.25], ["Zn", "2a", 0, 0, 0], ["Pu", "6b", 0, 0.5, 0.5], ["O", "12d", 0.25, 0, 0.5], ["O", "12e", 0.2564, 0, 0]]}}, "values": {"formation_energy_eV_per_atom": -3.054, "energy_above_hull_meV_per_atom": 22, "band_gap_eV": 1.34, "density_g_per_cm3": 8.0, "volume_Å3_per_atom": 15.97, "magnetic_order": "ferrimagnetic", "kind_of_order_is_decided_in_this_method": true, "net_moment_μB_per_formula_unit": 4.0, "band_gap_with_spin_orbit_eV": 1.27, "dimensions_of_bonding": 3, "is_polar": false, "nearest_neighbours_Å": {"Pu–O": 2.06, "Zn–O": 2.1, "Ba–O": 2.79}, "neighbours": {"Ba1, Ba2, Ba3 and Ba4": "12 O at 2.79 to 3.34 Å [BaO₁₂ cuboctahedron]", "Zn": "6 O (2 at 2.10, 2 at 2.27 and 2 at 2.30 Å) [ZnO₆ octahedron]", "Pu1 and Pu2": "6 O at 2.06 to 2.16 Å [PuO₆ octahedron]", "Pu3": "6 O (4 at 2.21 and 2 at 2.22 Å) [PuO₆ octahedron]", "O1 and O5": "1 Pu at 2.06 Å, 1 Zn at 2.27 to 2.30 Å and 4 Ba (2 at 2.84 to 2.87 and 2 at 3.25 to 3.27 Å)", "O2": "1 Zn at 2.10 Å, 1 Pu at 2.22 Å and 4 Ba (3 at 3.04 and 1 at 3.05 Å)", "O3 and O6": "2 Pu at 2.15 to 2.21 Å (160 to 163° apart) and 4 Ba (2 at 2.79 to 2.82 and 2 at 3.28 to 3.34 Å)", "O4": "2 Pu at 2.16 Å (179° apart) and 4 Ba (1 at 3.02, 1 at 3.04 and 2 at 3.05 Å)"}, "shortest_distances_of_other_pairs_Å": {"Ba–Zn": 3.73, "Ba–Pu": 3.73}, "lowest_mixture_of_other_formulas": [{"formula": "BaPuO3", "space_group": "Pnma", "share_of_atoms": 0.5, "formation_energy_eV_per_atom": -3.381, "structure_is_from": "the Materials Project"}, {"formula": "Ba2PuO5", "space_group": "C2/c", "share_of_atoms": 0.4, "formation_energy_eV_per_atom": -3.037, "structure_is_from": "Alexandria"}, {"formula": "ZnO", "space_group": "P6_3mc", "share_of_atoms": 0.1, "formation_energy_eV_per_atom": -1.71, "structure_is_from": "the Materials Project"}], "energy_above_that_mixture_meV_per_atom": 22}, "notes_on_the_results": {"notes": ["The crystal's relaxation began in space group Im-3m with 20 atoms in the primitive cell, and didn't keep that symmetry.", "Through its 12 O, each Ba shares faces with 6 Ba, 2 Zn and 6 Pu, and corners with 12 Ba. Through its 6 O, Zn shares faces with 8 Ba, and corners with 6 Pu. Through its 6 O, each Pu shares faces with 8 Ba, and corners with 2 Zn and 4 Pu (Pu–O–Pu 160 to 179°).", "Occupations of the f shells' natural orbitals, out of 1 for each spin, with U = 1 eV on Pu: Pu1, majority 0.99 × 2, 0.98, 0.42, 0.31, 0.25, 0.05 and minority 0.24, 0.18, 0.17, 0.08 × 2, 0.06, 0.00; Pu3, majority 0.99 × 3, 0.97, 0.17, 0.16 × 2 and minority 0.12 × 3, 0.05 × 2, 0.04, 0.00; Pu2, majority 0.99 × 3, 0.42, 0.28, 0.25, 0.05 and minority 0.25, 0.18 × 2, 0.09, 0.08, 0.07, 0.00. These 5f orbitals are found without spin–orbit coupling, which would mix them, so the real states are combinations of them.", "The electrons with a U may settle in several states, and this is the lowest that a search found in this cell. The orbitals with a U have less symmetry than the starting structure, and the atoms were free to follow.", "Whether the band gap is direct is left open, since the calculated cell is nearly 2 copies of a smaller one, whose bands it folds together."]}, "run_times": {"relaxation_and_ground_state": ["The learned potential PET-OMat, first guess at the structure, which DFT may not use (20 atoms): 10 s on 4 vCPUs (AMD EPYC).", "r²SCAN+U single point, 6 runs (20 atoms, 3×3×3 k-mesh, spin-polarised): 33 s to 6.1 min each on 4 vCPUs (Intel Xeon), summing to 16 min.", "r²SCAN+U single point, 29 runs (spin-polarised, light settings): from 17 s (20 atoms, 3×3×3 k-mesh) to 3.4 min (40 atoms, 18 k-points) on 16 vCPUs (Intel Xeon), summing to 28 min.", "r²SCAN+U search for the lowest filling of the orbitals, 3 runs (20 atoms, spin-polarised, light settings): from 91 s (8 k-points) to 25 min (2×2×2 k-mesh) on 4 vCPUs (Intel Xeon), summing to 44 min.", "r²SCAN+U relaxation, 4 runs (20 atoms, spin-polarised): from 80 s (4×4×4 k-mesh, 4 steps) to 10 min (5×5×5 k-mesh, 6 steps) on 16 vCPUs (Intel Xeon), summing to 21 min.", "r²SCAN+U relaxation (20 atoms, 4×4×4 k-mesh, spin-polarised, 5 steps): 8.4 min on 32 vCPUs (Intel Xeon).", "r²SCAN+U relaxation, with its SCF unconverged, 2 runs (20 atoms, 4×4×4 k-mesh, spin-polarised): 5.6 min and 13 min (13 steps) on 16 vCPUs (Intel Xeon).", "r²SCAN+U relaxation, unconverged (20 atoms, 4×4×4 k-mesh, spin-polarised, 30 steps): 76 min on 16 vCPUs (Intel Xeon).", "r²SCAN+U single point with band energies, 3 runs (20 atoms, spin-polarised): from 49 s (3×3×3 k-mesh, bands at 15 k-points) to 2.0 min (5×5×5 k-mesh, bands at 53 k-points) on 16 vCPUs (Intel Xeon), summing to 4.6 min.", "r²SCAN+U+SOC single point with band energies (20 atoms, 3×3×3 k-mesh, bands at 15 k-points): 12 min on 16 vCPUs (Intel Xeon).", "Together these used 51 vCPU-hours."]}}